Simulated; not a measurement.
{"formula": "La2MgIrO6", "space_group": "P2_1/c", "property": "refractive index and optical absorption", "method": {"name": "r²SCAN by independent particles, moved to HSE06's gap, without excitons, local fields, phonons or spin–orbit coupling", "program": "dft", "known_error": "We have no test on magnets, and in our tests on 54 other crystals with direct gaps over 1.2 eV, it missed the refractive index measured below the gap by 3% on average."}, "notes": ["Spin–orbit coupling, which is left out, may change the gap and this spectrum.", "The onsets share the error of HSE06's gap. In our one test on a magnet of a 4d or 5d metal HSE06's gap was about 2 eV wider than the measured one, and in 44 magnetic insulators of 3d metals it missed by 0.7 eV on average.", "Coordinates of k are in the reciprocal axes of the conventional cell.", "The remaining notes are on the crystal's structure and ground state.", "The ground state's two gaps alone don't show whether spin–orbit coupling has inverted the bands.", "The magnetic orders were compared without spin–orbit coupling, which is strong on Ir, and can change which is lowest.", "r²SCAN can choose the wrong magnetic order, or give one to a crystal that really has none."], "caution": "Some of these results are doubtful; see the notes after them.", "values": {"refractive_index_at_long_wavelengths": 2.5, "electronic_permittivity": 6.23, "refractive_index_at_589_nm": 0.96, "refractive_index_at_589_nm_by_polarisation": {"nearly perpendicular to the ab plane": 0.69, "along b": 0.92, "at 8° from a": 1.35}, "birefringence_at_long_wavelengths": 0.191, "birefringence_at_589_nm": 0.66, "abbe_number": null, "onset_of_direct_absorption_at_1_per_μm_eV": 1.44, "onset_above_band_gap_eV": 0.02, "onset_of_direct_absorption_at_10_per_μm_eV": 1.61, "direct_absorption_at_589_nm_per_μm": 13, "efficiency_of_an_ideal_solar_cell_0.5_μm_thick_by_direct_absorption_percent": 22.8}, "structure": {"cell": {"a": 5.6, "b": 5.651, "c": 9.613, "beta": 125.2}, "sites": [["La", "4e", 0.2382, 0.0419, 0.7488], ["Mg", "2a", 0, 0, 0], ["Ir", "2d", 0.5, 0, 0.5], ["O", "4e", 0.1624, 0.2111, 0.4536], ["O", "4e", 0.252, 0.7163, 0.4575], ["O", "4e", 0.3342, 0.0167, 0.253]], "relaxed_in": "r²SCAN", "starting_structure": "a calculated one from the Materials Project"}, "ground_state": {"method": "r²SCAN", "program": "dft", "energy_above_hull_meV_per_atom": 0, "magnetic_order": "ferromagnetic"}, "notes_on_the_results": {"notes": ["Every transition is moved up by 1.26 eV, which makes the least direct gap 1.43 eV, as in HSE06. That is also its band gap, to within 0.02 eV.", "The transition across r²SCAN's least direct gap, at a point near k = (0.5, 0.4, 0), is forbidden or nearly so: its Kane energy 2|p|²/m is under 0.01 eV. No transition at that point up to 3.0 eV higher has a mean Kane energy of 1 eV.", "Some polarisation reaches 1 per μm at 1.43 eV, and at 1.53 eV all of them do, a spread of 0.10 eV.", "Up to 8 eV, the mean ε₂, smoothed, has peaks of 10 at 1.8 eV, 1.9 at 3.8 eV, 2.2 at 5.4 eV and 6.4 at 7.5 eV.", "Light of 589 nm lies above the direct gap, so the index there is the real part of a complex one, which we haven't tested and which can change fast with the wavelength. The mean index rises by 0.1329 from 656 to 486 nm, for an Abbe number of -0.3, which doesn't count, since the crystal absorbs at or near those wavelengths.", "Sunlight (AM1.5G) offers 32.1 mA/cm² above the band gap of 1.42 eV, of which a film 500 nm thick on a mirror, with no reflection at its front, absorbs 22.3. With only the radiative loss of a perfect absorber with that gap, a film's efficiency would be 22.8%. That is as uncertain as the absorption near the edge.", "The shift exceeds the gap that it corrects, so the strength of the absorption near the edge is uncertain. Where that absorption is strong, the index is uncertain too, even at long wavelengths. In a magnet one shift for all transitions is crude, and those within an ion's own shell, which colour many such crystals, are missing. If p, d or f levels of Ir form a band edge, spin–orbit coupling mixes them, which can brighten a weak or forbidden transition, though not one that parity forbids, and can shrink the spread between polarisations. r²SCAN misplaces the f levels of La, so the transitions from or to them are unreliable.", "HSE06 can hold up moments and open a false gap in a compound of a 4d or 5d metal that is really a metal, as many ruthenates and molybdates are.", "The remaining notes are on the crystal's structure and ground state.", "Without a U, the gap in r²SCAN of a compound with moments on an open d shell can be several times too narrow."]}, "run_times": {"this_property": ["HSE06 single point with band energies (20 atoms, 36 k-points, bands at 6 k-points, spin-polarised): 11 min on 16 vCPUs (Intel Xeon).", "r²SCAN single point with independent-particle optics, 2 runs (20 atoms, 160 k-points, spin-polarised): 31 s (1 k-point for the optics, 82 empty bands) and 8.8 min (114 empty bands) on 16 vCPUs (AMD EPYC).", "Together these used 5.3 vCPU-hours."]}}